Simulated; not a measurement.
{"formula": "LaV3O9", "space_group": "C222_1", "property": "band gap", "method": {"name": "HSE06, without phonons or spin–orbit coupling, but for the values that name the coupling", "program": "dft"}, "notes": ["HSE06's band edges were sought on its k-mesh, at points where the ground state's bands lie at or near their edges, and where its own levels pointed to a narrower gap. So a place that symmetry doesn't fix is usually taken from those bands, and is only rough.", "Coordinates of k are in the reciprocal axes of the conventional cell."], "caution": "The crystal's structure or ground state is in some doubt; see the notes after the results.", "structure": {"cell": {"a": 9.054, "b": 11.967, "c": 7.758}, "sites": [["La", "4a", 0.1125, 0, 0], ["V", "4a", 0.7482, 0, 0], ["V", "8c", 0.02, 0.3226, 0.4645], ["O", "4b", 0, 0.3672, 0.25], ["O", "8c", 0.0053, 0.186, 0.4776], ["O", "8c", 0.1349, 0.3883, 0.9361], ["O", "8c", 0.1414, 0.0221, 0.6696], ["O", "8c", 0.1799, 0.3704, 0.537]], "relaxed_in": "r²SCAN", "starting_structure": "a calculated one from the Alexandria database"}, "values": {"band_gap_eV": 4.14, "gap_type": "indirect", "valence_top_at": "Γ", "conduction_bottom_at": "near k = (0.47, 0, 0)", "least_direct_gap_eV": 4.27, "least_direct_gap_at": "Γ", "band_gap_with_spin_orbit_eV": 4.13}, "ground_state": {"method": "r²SCAN", "program": "dft", "energy_above_hull_meV_per_atom": 33, "band_gap_eV": 2.97, "magnetic_order": "none"}, "notes_on_the_results": {"notes": ["The gap with spin–orbit coupling is HSE06's, less the 0.01 eV that the coupling takes from the gap in r²SCAN on this structure.", "The remaining notes are on the crystal's structure and ground state.", "Another structure of this formula, one from the Materials Project in space group P2_1/m, lies 19 meV per atom below the crystal."], "on_the_method": {"known_error": "In our tests on 35 oxides of early transition metals to which it gave over 4 eV, HSE06's gap was always wider than the measured one, mostly an edge of absorption, by 1.0 eV on average."}}, "run_times": {"this_property": ["HSE06 single point with band energies (26 atoms, 3×3×3 k-mesh, bands at 8 k-points): 76 s on 16 vCPUs (AMD EPYC).", "r²SCAN+SOC single point with band energies (26 atoms, 3×3×3 k-mesh, with a search for the band edges over many further k-points): 81 s on 16 vCPUs (AMD EPYC).", "Together these used 42 vCPU-minutes.", "Of these, the runs added for a study of the band edges with spin–orbit coupling (methods run: r²SCAN+SOC) used 22 vCPU-minutes.", "A calculation may also rest on runs that weren't added for it."]}}